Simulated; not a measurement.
{"formula": "Cs2SnSbH", "space_group": "P2_1/m", "property": "lattice thermal conductivity", "of": {"temperature_K": 600}, "method": {"name": "the phonons' Boltzmann equation by relaxation times, with three-phonon and isotope scattering, and wave-like tunnelling between branches, on forces from r²SCAN+rVV10", "program": "The DFT code and phono3py 4.13, with our own scripts for the force constants", "known_error": "In our tests near 300 K, some in PBEsol, crystals that were too anharmonic for this method or had imaginary modes came out at 0.3 to 4 times the measured value."}, "notes": ["The crystal is taken as perfectly ordered, and any mixing of its elements on one kind of site, as in a solid solution, would usually lower the conductivity, and greatly if their masses differ widely.", "Hydrogen's zero-point motion is large, and its effect on the force constants is left out. An element's sites are numbered in the order in which the structure lists them.", "Wavevectors q are in the reciprocal axes of the conventional cell.", "The values leave out spin–orbit coupling.", "The remaining notes are on the crystal's structure and ground state.", "Without spin–orbit coupling, a narrow gap in r²SCAN+rVV10 of a compound of Sb, Te, Hg or Tl can be too wide as well as too narrow."], "caution": "Some of these results are doubtful; see the notes after them.", "structure": {"cell": {"a": 7.366, "b": 4.527, "c": 11.55, "beta": 100.12}, "sites": [["Cs", "2e", 0.2044, 0.25, 0.4134], ["Cs", "2e", 0.7078, 0.25, 0.9361], ["Sn", "2e", 0.6717, 0.25, 0.3087], ["Sb", "2e", 0.1599, 0.25, 0.7908], ["H", "2e", 0.4508, 0.25, 0.207]], "relaxed_in": "r²SCAN+rVV10", "starting_structure": "a calculated one from the Alexandria database"}, "values": {"conductivity_W_per_m_K": null}, "ground_state": {"method": "r²SCAN+rVV10", "program": "dft", "energy_above_hull_meV_per_atom": 0, "magnetic_order": "none"}, "notes_on_the_results": {"notes": ["The conductivity isn't settled, since the fitted force constants give imaginary phonons, among them one of 5i cm⁻¹ at q = (1/2, 0, 1/2) (in the Brillouin zone of P2_1/m), moving the atoms mostly along b, with 49% of its kinetic energy on Cs (26% on Cs1 and 23% on Cs2), 26% on Sn and 25% on Sb, which may be the fit's error or a real instability.", "With the imaginary modes simply left out, phono3py gives 0.45 W/(m K) at 600 K, as a mean over directions, with principal values from 0.27 to 0.56. That is by relaxation times and tunnelling, and without four-phonon scattering. It may be far off, and counts as no value. In our test in DFT, five real crystals with modes of up to 110i cm⁻¹ came out at 0.3 to 1.9 times their measured conductivities.", "Its harmonic spectrum, by frozen waves, leaves it unsettled whether any mode is imaginary. The lowest came out at 5i cm⁻¹ at q = (1/2, 0, 1/2)."]}, "run_times": {"this_property": ["Drawing of randomly displaced supercells: 2 s on 4 vCPUs (AMD EPYC).", "r²SCAN+rVV10 single point, 146 runs: from 10 s (30 atoms, 2×2×2 k-mesh) to 46 s (50 atoms, 2×2×2 k-mesh) on 16 vCPUs (Intel Xeon), summing to 51 min.", "r²SCAN DFPT permittivity and Born charges with their ground state (10 atoms, 100 k-points, further k-points of its own for the field's response): 3.2 min on 16 vCPUs (Intel Xeon).", "phono3py, harmonic phonons, after a fit of force constants to given forces (10 atoms, 945 q-points): 57 s on 16 vCPUs (AMD EPYC).", "phono3py, phonon Boltzmann transport by relaxation times with three-phonon scattering, after a fit of force constants to given forces (10 atoms, 945 q-points): 3.7 min on 16 vCPUs (AMD EPYC).", "Together these used 16 vCPU-hours."]}}